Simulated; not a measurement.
{"step": "SiF2I2* → SiFI2* + F*", "face": "MnP-type RhSi(011)", "about": "Part of a network of reactions for the thermal atomic layer deposition of RhSi on itself. The slab was cut from the crystal at rev-vdW-DF2's lattice (a = 5.570, b = 3.107, c = 6.393 Å), and is 7.0 Å thick, with its lowest 50% of atoms held and Si outermost. In rev-vdW-DF2 it had the lowest surface energy of 38 endings of 9 low-index faces that aren't polar, each in its smallest cell, at chemical potentials midway between those of the film's equilibria with its two neighbouring solids. In rev-vdW-DF2's tests of this slab with Cl, CO and an adatom, a finer k-mesh than the energies' moved an energy of adsorption by up to 0.02 eV (1.2%), and more held layers by 0.05 eV (3.8%), where the percentages are of those energies' mean size. The film is taken to be this form of the crystal, though it may grow in another, or be amorphous.", "method": "Plane-wave PAW DFT in our DFT code. rev-vdW-DF2 made the structures and vibrations, from starts that learned potentials proposed, and r²SCAN+rVV10, optB88-vdW and RPBE are single points on those structures. optB88-vdW is close kin to rev-vdW-DF2, so their agreement shows little, and RPBE has no dispersion, so it binds large fragments too weakly. A star marks what is adsorbed. Each fragment is alone in its cell on a clean face, where a film that grows is crowded and rough. Energies are electronic, with no zero-point energy unless they say so. The slab is Rh48Si48, with its lowest 48 atoms held, in a cell of 1.58 nm² by 25 Å, with a dipole correction. Its k-mesh is 2×2 shifted for structures and 2×2 shifted for energies, which are extrapolated from a Gaussian smearing of 0.2 eV. Each energy had a search for lower electronic states. rev-vdW-DF2's also tested for a magnet, and the other methods have spin only where it found one. Wavenumbers are with the slab held still, so by the reduced mass the stretch of a bond to one of its atoms is too low, by up to about half where that atom is much the lighter. Reactants and products are each at their lowest found, and apart, from runs that aren't among those timed here. For a metal complex that any cycle doses, a whole silane, H2, O2, O3 and N2O, that is only among the forms in which it lands from the gas. Free molecules and solids were relaxed in rev-vdW-DF2 too, in cells and meshes of their own, and each method has one cutoff for them and the slab. Atoms count as bonded within 1.22 times the sum of their covalent radii plus 0.1 Å, and hollows of different stacking aren't told apart.", "search": "The learned potential PET-MAD began 36 scans and 80 guesses with the bonds half made, and refined the lowest. Another learned potential climbed from 32 copies of the lowest tops. DFT tried 3 of the lowest paths, and a lower one may exist. Moves between sites and conformers are taken to be faster than the step. One calculator jumped between all these structures, which is the likely cause of any warning on its trajectory's energy.", "known_errors": ["Against 15 barriers of small molecules on Ru, Rh, Ir and NiAl, derived from measurements (three are those of functionals that match molecular beams, one of them RPBE), the mean absolute error was 0.41 eV (46% of the mean size) in rev-vdW-DF2, 0.50 (55%) in r²SCAN+rVV10, 0.35 (39%) in optB88-vdW and 0.16 (18%) in RPBE. On average rev-vdW-DF2 put the 7 from the gas 0.56 eV (77%) too low, the 5 splittings on the surface 0.29 eV (31%) too low and the 3 recombinations 0.28 eV (22%) too high. In rev-vdW-DF2, 29 differences between them of over 0.2 eV (0.87 on average) were 58% off, and 86% had the right sign. So rev-vdW-DF2 missed our pass mark (0.2 eV and 25%, with differences under 50% off and 85% right in sign). RPBE met it. Trends between faces are barely tested. No measured case had a halogen, a precursor or a large ligand, or was on Mo or a silicide.", "A random 162 steps were searched again on PET-MAD alone, about three times as hard and from another seed. In rev-vdW-DF2 its top was over 0.1 eV lower (about 14% of a typical barrier) in 24, and that much higher in 11. Only 10 of the lower ones were converged saddles that lead to the products, and those were at most 0.5 eV lower.", "As a test of the program alone, VASP made r²SCAN+rVV10 single points on the same structures for 1099 steps of smaller fragments without spin. Its barriers differed from our DFT code's by a mean 0.004 eV (0.6% of their mean size), and by at most 0.03."], "outcome": "On the lowest proposed path DFT couldn't converge this step's saddle, so the barrier is only an estimate, which may be too high or too low. The top is no stationary point: DFT relaxed it with its reacting coordinates held where PET-MAD's path was highest, and with springs on any other bond within the adsorbate that was about to part. ", "reaction_energy_eV": {"rev-vdW-DF2": -1.37, "r²SCAN+rVV10": -1.43, "optB88-vdW": -1.35, "RPBE": -1.24, "range": "0.19 eV, 14% of their mean size (0.08 eV without RPBE)", "signs": "agree"}, "in_rev-vdW-DF2": {"apart": {"SiF2I2*": "I to 1 Si; I to 1 Rh", "F*": "F to 1 Si", "SiFI2*": "Si to 1 Rh; I to 1 Si (×2)"}, "at_the_top": {"bonds_to_the_slab_Å": {"I4–Rh(s)": [3.14], "I5–Rh(s)": [3.15]}, "own_bonds_Å": {"F1–Si2": 1.59, "Si2–F3": 1.67, "Si2–I4": 2.44, "Si2–I5": 2.45}, "bader_charge_e": 0.05, "bader_charges_e": {"F1": -0.84, "Si2": 2.49, "F3": -0.85, "I4": -0.38, "I5": -0.37}, "work_function_eV": {"clean": 4.84, "with_it": 4.67}, "d_band_centre_of_the_bonded_atoms_when_clean_eV": -2.07, "largest_move_of_a_slab_atom_Å": 0.1, "wavenumbers_cm-1": "18 25 31 37 40 66 81 157 179 198 209 348 431 667 888", "structure_Å": "F1 0.00 0.00 4.83; Si2 0.08 -0.03 3.24; F3 -1.32 0.74 2.73; I4 1.97 1.27 2.42; I5 0.15 -2.36 2.49; Rh(s) 0.91 1.87 -0.47; Rh(s) 1.29 -2.57 -0.44"}}, "notes": ["SiF2I2* is taken as it lands from the gas, with no full bond from its Si to the slab. A form with one may be much lower, and may be the one in which it lands on another face.", "Past the top further bonds part, to give SiFI* + F* + I*, so the path doesn't end at the equation's products, and any backward rate follows only from detailed balance.", "In RPBE the reactant lies above the free molecule at this structure, so that method's rates here mean little."], "run_times": ["a search for a fragment's poses with the learned potential PET-MAD (101 atoms): 519 s on 16 vCPUs (Intel Xeon).", "a search for a step's saddles with the learned potential PET-MAD (101 atoms): 3,656 s on 16 vCPUs (Intel Xeon).", "rev-vdW-DF2 search for a saddle and its ends in our DFT code, with the learned potential PET-MAD choosing the steps (101 atoms): 7,816 s on 16 vCPUs (Intel Xeon).", "rev-vdW-DF2 relaxation of a slab in our DFT code (96 atoms): 34 s on 16 vCPUs (AMD EPYC).", "rev-vdW-DF2 single point on a slab in our DFT code, with a search for lower electronic states, 3 runs (96 to 101 atoms): 30 to 243 s each on 16 vCPUs (AMD EPYC).", "r²SCAN+rVV10 single point on a slab in our DFT code, with a search for lower electronic states, 2 runs (96 to 101 atoms): 138 to 236 s each on 16 vCPUs (AMD EPYC, Intel Xeon).", "optB88-vdW single point on a slab in our DFT code, with a search for lower electronic states, 2 runs (96 to 101 atoms): 26 to 85 s each on 16 vCPUs (AMD EPYC, Intel Xeon).", "RPBE single point on a slab in our DFT code, with a search for lower electronic states, 2 runs (96 to 101 atoms): 19 to 51 s each on 16 vCPUs (AMD EPYC, Intel Xeon).", "searches for saddles and their ends with a learned potential, and not DFT (101 atoms): 5 s on one shared H100.", "rev-vdW-DF2 force constants of an adsorbate by finite differences in our DFT code (101 atoms): 548 s on 16 vCPUs (AMD EPYC)."]}